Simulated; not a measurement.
{"formula": "AgIr4S8", "space_group": "C2/m", "property": "optical response and colour of a metal", "method": {"name": "r²SCAN", "program": "dft", "known_error": "In our tests on 21 metals, its reflectance near 633 nm missed the measured one by 4 percentage points in the median, but by 19 to 28 in copper, TiN and AuAl₂, and in an earlier test by 38 in VN."}, "notes": ["The spectrum is that of independent particles, without local fields or spin–orbit coupling. The free electrons' damping isn't calculated, but taken as 0.1 eV. The transitions between bands are smeared by 0.1 eV, and their lifetimes, which would smooth peaks and dips, are left out.", "A reflectance is a flat surface's at normal incidence, and the colour is that of its mirror reflection in daylight. They and ε are means over polarisations. The film is free-standing and has that mean ε, and the sunlight is AM1.5G. The sphere is far smaller than the wavelength, and a value for a range is a mean over photon energy.", "The lowest plasmon is taken as the first energy at which ε₁ rises through zero with an ε₂ under 2, or under 5 if that zero is sharp. The strongest peak of energy loss can lie far higher. Over 8 eV ε₁ often grazes zero, so the plasmon can be many eV wide, and another zero could have counted. Its energy hasn't been tested against measurement."], "structure": {"cell": {"a": 15.057, "b": 3.568, "c": 10.179, "beta": 123.33}, "sites": [["Ag", "2a", 0, 0, 0], ["Ir", "4i", 0.1321, 0, 0.4539], ["Ir", "4i", 0.3476, 0, 0.1751], ["S", "4i", 0.0355, 0, 0.7888], ["S", "4i", 0.274, 0, 0.9004], ["S", "4i", 0.3178, 0, 0.6474], ["S", "4i", 0.4072, 0, 0.437]], "relaxed_in": "r²SCAN", "starting_structure": "a guess, made by putting other elements into another crystal's structure, and relaxing or resizing it with learned potentials"}, "values": {"unscreened_plasma_energy_of_free_electrons_eV": 1.84, "least_unscreened_plasma_energy_over_polarisations_eV": 0.92, "polarisation_of_plasmon_and_onset": "in the direction in which the crystal conducts best", "lowest_plasmon_eV": 21.86, "interband_onset_eV": null, "reflectance_percent": {"450 nm": 40, "550 nm": 35, "633 nm": 36, "650 nm": 36}, "permittivity_at_633_nm": {"ε1": 13, "ε2": 6.7}, "interband_ε2": {"0.5 eV": 5.6, "0.75 eV": 5.0, "1 eV": 5.3, "1.25 eV": 4.7, "1.5 eV": 4.2, "2 eV": 6.8, "3 eV": 11, "5 eV": 9.4}, "colour_CIELAB": {"L*": 66, "a*": 1, "b*": -4, "C*": 4}, "sunlight_absorbed_by_an_opaque_piece_percent": 65, "daylight_through_a_10_nm_film_percent": 43, "width_of_hyperbolic_range_eV": 0.22, "absorption_of_a_small_sphere_in_water_um2_per_um3": {"400 to 700 nm": 6.6, "700 to 1350 nm": 3.1}, "mean_interband_ε2_from_800_to_2500_nm": 4.9}, "ground_state": {"method": "r²SCAN", "program": "dft", "energy_above_hull_meV_per_atom": 0, "magnetic_order": "none"}, "notes_on_the_results": {"notes": ["The free electrons' plasma energy is 1.84 eV (2.4 along b, 1.9 at 15° from c and 0.9 at 18° from a). The plasmon is given for light polarised in the direction in which the crystal conducts best. That polarisation's ε₁ first rises through zero at 0.64 eV, but with an ε₂ of 3.9 that is too damped to count as a plasmon. With such a loss a zero counts only if its width is under a fifth of its energy, and this one's width is 0.14 eV, which depends on the assumed damping. The lowest zero that is sharp, or has little loss, is the plasmon at 21.86 eV.", "Up to 8 eV, the mean ε₂ of the transitions between bands has local peaks of 6.6 at 0.9 eV and 13 at 4.2 eV. For light polarised in the direction in which the crystal conducts best, the ε₂ of the transitions between bands is already over 1 at 0.3 eV, the lowest energy that is looked at, so no onset is given. A clear window, in which it stays under 1 just above the plasmon, is looked for only where the plasmon lies under 5 eV.", "At 633 nm, depending on the polarisation, the reflectance runs from 34 to 41%, a contrast of 7 points.", "Between 0.5 and 5 eV, a small sphere of it in water absorbs with its most prominent peak at 0.60 eV, where its cross-section for each volume is 7.5 μm² per μm³ and ε is −2.7 + 4.2i for the polarisation that absorbs most. By 5 eV that cross-section has risen further, to 43. The sphere's plasmon needs ε₁ near −3.5 and a small ε₂.", "From 0.35 eV to 0.57 eV the crystal is hyperbolic: ε₁ is negative for one polarisation and positive for another, and in both larger in size than ε₂. The loss matters least at 0.44 eV, where ε is −19 + 9.9i along b and 10 + 3.8i at 18° from a. Its lower end is set by the positive ε₁, and just beyond it ε is 7.2 + 7.3i at 16° from a. Its upper end is set by the negative ε₁, and just beyond it ε is −4.1 + 4.4i along b.", "The remaining notes are on the crystal's structure and ground state.", "The ground state's Fermi level lies about 0.4 eV below a gap of about 0.8 eV, with 1 hole between them for every 13 atoms."]}, "run_times": {"this_property": ["r²SCAN single point with independent-particle optics (13 atoms, 288 k-points, 156 bands, k·p interpolation between the k-points): 50 s on 16 vCPUs (AMD EPYC)."]}}